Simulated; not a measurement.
{"formula": "CrF3", "space_group": "Pm-3m", "property": "refractive index and optical absorption", "method": {"name": "r²SCAN+U by independent particles, moved to HSE06's gap, without excitons, local fields, phonons or spin–orbit coupling", "program": "dft", "known_error": "We have no test on magnets, and in our tests on 54 other crystals with direct gaps over 1.2 eV, it missed the refractive index measured below the gap by 3% on average."}, "notes": ["In a magnet one shift for all transitions is crude, and those within an ion's own shell, which colour many such crystals, are missing.", "The onsets share the error of HSE06's gap. In our tests on 44 magnetic insulators of 3d metals, HSE06 missed the measured gap, mostly an edge of absorption, by 0.7 eV on average, and was usually too wide.", "The remaining notes are on the crystal's structure and ground state.", "In our tests on five chlorides and bromides, the gap in r²SCAN with a U was up to 1.5 eV too narrow. We have tested no fluoride, whose gap may be several eV too narrow.", "r²SCAN+U can choose the wrong magnetic order, or give one to a crystal that really has none."], "values": {"refractive_index_at_long_wavelengths": 1.51, "electronic_permittivity": 2.28, "refractive_index_at_589_nm": 1.52, "abbe_number": 52, "onset_of_direct_absorption_at_1_per_μm_eV": 5.56, "onset_above_band_gap_eV": 0.53, "onset_of_direct_absorption_at_10_per_μm_eV": 6.85, "direct_absorption_at_589_nm_per_μm": 0, "efficiency_of_an_ideal_solar_cell_0.5_μm_thick_by_direct_absorption_percent": 0.0}, "measured": ["Measured on CrF3 (R-3c): refractive index 1.582 (at 589 nm, along c).", "Measured on CrF3 (R-3c): refractive index 1.568 (at 589 nm, middle principal value).", "Measured on CrF3 (R-3c): refractive index 1.582 (at 589 nm, greatest principal value)."], "structure": {"cell": {"a": 3.811}, "sites": [["Cr", "1a", 0, 0, 0], ["F", "3d", 0.5, 0, 0]], "relaxed_in": "r²SCAN+U (U = 1 eV on Cr)", "starting_structure": "a calculated one from the Alexandria database"}, "ground_state": {"method": "r²SCAN+U", "program": "dft", "energy_above_hull_meV_per_atom": 34, "magnetic_order": "antiferromagnetic"}, "notes_on_the_results": {"notes": ["Every transition is moved up by 1.81 eV, which makes the least direct gap 5.04 eV, as in HSE06. That is also its band gap, to within 0.02 eV.", "The transition across r²SCAN+U's least direct gap is forbidden or nearly so: its Kane energy 2|p|²/m is under 0.01 eV. The first transition at that point whose mean Kane energy is 1 eV or more lies 2.60 eV higher.", "Direct absorption that is under 1 per μm, but can still matter in a thick piece, begins at the least direct gap of 5.04 eV.", "Up to 12 eV, the mean ε₂, smoothed by 0.1 eV, has peaks of 0.11 at 5.7 eV, 2.7 at 7.0 eV, 1.1 at 7.8 eV and 6.0 at 9.9 eV.", "The remaining notes are on the crystal's structure and ground state.", "The crystal lies 34 meV per atom above another structure of this formula, a measured one (COD 2102652) in space group R-3c."]}, "run_times": {"this_property": ["HSE06 single point (8 atoms, 4×4×4 k-mesh, spin-polarised): 7 s on 16 vCPUs (AMD EPYC).", "r²SCAN+U single point with independent-particle optics (8 atoms, 7×7×7 k-mesh, 70 bands, k·p interpolation between the k-points, spin-polarised): 36 s on 4 vCPUs (AMD EPYC).", "r²SCAN+U single point with independent-particle optics (8 atoms, 7×7×7 k-mesh, 1 k-point for the optics, 24 empty bands, spin-polarised): 10 s on 4 vCPUs (AMD EPYC).", "Together these used 4.9 vCPU-minutes."]}}